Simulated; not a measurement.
{"formula": "WTe2", "space_group": "P6_3/mmc", "property": "point defect", "of": {"defect": "Sb on Te's site"}, "method": {"name": "HSE06 supercell at one k-point, with the atoms held where r²SCAN+rVV10 left them after a search in PBEsol, and corrected for its size", "program": "VASP 6.6.1, with our DFT code for the band gap and the permittivities, our DFT code for the step to the valence-band top, and pydefect 0.10.1 for the correction", "known_error": "Only two deep acceptors' levels were checked, which were 0.06 and 0.13 eV deeper than measured. Any check of this hybrid's levels against measurement, here or in the notes, used r²SCAN's step from the supercell's highest filled level to the valence-band top. None was repeated with the hybrid's own step, which is used here. That step is calculated in our DFT code, and is taken to be the same in VASP."}, "notes": ["Charges from +3 to −1 were calculated, in a supercell of 54 atoms whose images lie 10.6 Å apart. There, at one mean-value k-point, away from Γ, VASP relaxed 14 defect structures with PBEsol, and then, with r²SCAN+rVV10, the best at each charge that the defect held. A relaxation stops, often at its first step in the second functional, once it is predicted to gain under 4 meV more in the first or 8 meV in the second, and that gain is counted. One that runs out of steps may have up to 50 meV left. The size correction (after Kumagai and Oba) uses a static permittivity of 8.3 to 18.5 by axis.", "Only the nearest neighbours are listed, so longer bonds may be left out.", "The remaining notes are on the crystal's structure and ground state.", "A real form can lie above another if it is made at high pressure or temperature. DFT can also misrank two forms, as r²SCAN puts rutile above anatase, and hcp Co above bcc.", "Without spin–orbit coupling, a narrow gap in r²SCAN+rVV10 of a compound of Sb, Te, Hg or Tl can be too wide as well as too narrow.", "With spin–orbit coupling a gap in r²SCAN+rVV10 is usually too narrow, so it needn't be nearer the real one than the gap without."], "caution": "Some of these results are doubtful; see the notes after them.", "structure": {"cell": {"a": 3.539, "c": 14.212}, "sites": [["W", "2c", "1/3", "2/3", 0.25], ["Te", "4f", "1/3", "2/3", 0.6234]], "relaxed_in": "r²SCAN+rVV10", "starting_structure": "a calculated one from the Materials Project"}, "values": {"host_band_gap_eV": 1.24, "stable_charges": [0, -1], "further_charges_may_be_stable": true, "transition_levels": [{"charges": "0/-1", "above_valence_band_eV": null, "below_conduction_band_eV": null}]}, "ground_state": {"method": "r²SCAN+rVV10", "program": "our DFT code", "energy_above_hull_meV_per_atom": 30, "magnetic_order": "none"}, "notes_on_the_results": {"notes": ["VASP then ran HSE06 on three of the defect's structures and on the perfect cell, with the atoms held. Those are the states that were stable in r²SCAN or might become so, and the hybrid hasn't tested any other charge. The valence-band top is the perfect cell's highest level, moved by HSE06's own step from its k-point to the true top, and the gap of 1.2 eV is HSE06's by our DFT code. These values leave out spin–orbit coupling, which narrows the ground state's gap by 0.19 eV. The step from the perfect cell's highest filled level to the valence-band top is 0.22 eV, by two HSE06 runs in our DFT code on r²SCAN+rVV10's structures: the perfect supercell at its one k-point, and the crystal's own cell on a k-mesh. Having only one k-point shifts that level, usually downwards through the exact exchange, and counting the step from it cancels that error.", "A carrier is widely spread in the hybrid. In so small a cell its exchange with itself and the size correction then make its level too deep, so that isn't settled. In our tests such acceptors came out 0.15 to 0.35 eV deeper than measured.", "A charge of +1 isn't counted, since its last carriers are probably the band's own, which only so small a cell holds near the defect.", "As the Fermi level rises through the gap, the defect's charge seems to go from +1 to 0, then −1. (+1/0) isn't settled, and came out 0.03 eV above the valence-band top and 1.21 eV below the conduction-band bottom. (0/−1) isn't settled, and came out 0.17 eV above the valence-band top and 1.07 eV below the conduction-band bottom.", "At a charge of −1, it has 3 W at 2.76 Å, where Te had 3 W at 2.72 Å. At a charge of 0, with one unpaired electron and 59% of the atoms' spin on seven W and one Sb, it has 3 W at 2.74 Å, where Te had 3 W at 2.72 Å. At a charge of +1, it has 3 W at 2.71 to 2.73 Å, where Te had 3 W at 2.72 Å.", "At a charge of +1 and 0 a carrier has a wide orbital, which in so small a cell gains up to 0.09 eV too much by exchange with itself, so it may be bound that much less.", "The remaining notes are on the crystal's structure and ground state.", "The crystal lies 30 meV per atom above another structure of this formula, one from the Materials Project in space group Pmn2_1."]}, "run_times": {"this_property": ["Our DFT code, r²SCAN single point, 2 runs (6 atoms): 4 s (98 k-points) and 4 s (363 k-points) on 4 vCPUs (AMD EPYC 9R45).", "Our DFT code, r²SCAN single point with band energies, 4 runs (6 atoms): from 4 s (98 k-points, bands at 24 k-points) to 9 s (128 k-points, bands at 4 k-points) on 4 vCPUs, summing to 25 s.", "Our DFT code, HSE06 single point with band energies (6 atoms, 128 k-points, bands at 2 k-points): 77 s on 16 vCPUs (Intel Xeon).", "Our DFT code, r²SCAN DFPT Γ-point phonons, permittivity and Born charges with their ground state (6 atoms, 243 k-points, further k-points of its own for the field's response): 71 s on 4 vCPUs (AMD EPYC 9R45).", "pydefect, finite-size charge corrections, 16 runs: 2 to 3 s each on 4 vCPUs (Intel Xeon), summing to 33 s.", "Our DFT code, HSE06 single point of the perfect supercell for the step to the valence-band top (54 atoms, 1 k-point): 17 s on 16 vCPUs (Intel Xeon).", "Our DFT code, HSE06 single point with band edges for the step to the valence-band top (6 atoms, 128 k-points): 6 s on 16 vCPUs (Intel Xeon).", "Its runs, timed or not, include those on the perfect crystal, and the semilocal search for the defect's structures."]}}